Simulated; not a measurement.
{"formula": "BaBiSbO6", "space_group": "P-31c", "property": "point defect", "of": {"defect": "Si on Sb's site"}, "method": {"name": "HSE06 supercell at one k-point, with the atoms held where r²SCAN left them after a search in PBEsol, and corrected for its size", "program": "VASP 6.6.1, with our DFT code for the band gap and the permittivities, and pydefect 0.10.1 for the correction", "known_error": "Only two deep acceptors' levels were checked, which were 0.06 and 0.13 eV deeper than measured; it binds localised holes less deeply than our study in r²SCAN, by up to 2 eV in the widest gaps."}, "notes": ["Charges from +3 to −1 were calculated, in a supercell of 54 atoms whose images lie 9.5 Å apart. There, at one mean-value k-point, away from Γ, VASP relaxed 16 defect structures with PBEsol, and then, with r²SCAN, the best at each charge that the defect held. A relaxation stops, often at its first step in the second functional, once it is predicted to gain under 4 meV more in the first or 8 meV in the second, and that gain is counted. One that runs out of steps may have up to 50 meV left. The size correction (after Kumagai and Oba) uses a static permittivity of 8.1 to 11.6 by axis.", "Each charge's spin was chosen at a k-point that splits degenerate levels, and in PBEsol unless another came close there, so a higher one may be the true one. Only the nearest neighbours are listed, so longer bonds may be left out.", "In such a compound of Bi, HSE06's gap may be too wide as well as too narrow, and the levels' depths err with it.", "The remaining notes are on the crystal's structure and ground state.", "The gap in r²SCAN is typically 20 to 30% too narrow, by our tests."], "caution": "Some of these results are doubtful; see the notes after them.", "values": {"host_band_gap_eV": 3.36, "stable_charges": null, "transition_levels": [{"charges": "+2/+1", "above_valence_band_eV": null, "below_conduction_band_eV": null}, {"charges": "+1/0", "above_valence_band_eV": null, "below_conduction_band_eV": null}, {"charges": "0/-1", "above_valence_band_eV": 1.55, "below_conduction_band_eV": 1.81}]}, "structure": {"cell": {"a": 5.469, "c": 11.574}, "sites": [["Ba", "2b", 0, 0, 0], ["Bi", "2c", "1/3", "2/3", 0.25], ["Sb", "2d", "2/3", "1/3", 0.25], ["O", "12i", 0.0149, 0.39, 0.6507]], "relaxed_in": "r²SCAN", "starting_structure": "a calculated one from the Alexandria database"}, "ground_state": {"method": "r²SCAN", "program": "our DFT code", "energy_above_hull_meV_per_atom": 3, "magnetic_order": "none"}, "notes_on_the_results": {"notes": ["VASP then ran HSE06 on five of the defect's structures and on the perfect cell, with the atoms held. Those are the states that were stable in r²SCAN or might become so, and the hybrid hasn't tested any other charge. The valence-band top is the perfect cell's highest level, moved by r²SCAN's step from its k-point to the true top, and the gap of 3.4 eV is HSE06's by our DFT code. These values leave out spin–orbit coupling, which widens the ground state's gap by 0.03 eV.", "The study in r²SCAN has these doubts. At a charge of +2, but for the move of the valence-band top to HSE06's, holes are bound hardly more deeply than in the perfect crystal, if at all, and may lie on the host. So that charge isn't counted. At a charge of +1 the second hole comes out 1.14 eV less deep than the first, but from plain r²SCAN, which tends to spread such carriers. So that charge may well lie lower, and its energy and levels aren't settled. That charge may be the lowest in mid-gap, so the energy there isn't settled. By this method a hole also traps itself in the perfect crystal, by 0.76 eV, so no more than the rest of its depth binds it to the defect. Whether a charge more positive than +1 is stable isn't known, since that turns on an energy that this method can't give. The hybrid ran only on its structures, so a level beside a charge of +2 and +1 isn't settled here either.", "As the Fermi level rises through the gap, the defect's charge seems to go from +2 to +1, then 0, then −1. (+2/+1) isn't settled, and came out 0.53 eV above the valence-band top and 2.83 eV below the conduction-band bottom. (+1/0) isn't settled, and came out 0.56 eV above the valence-band top and 2.79 eV below the conduction-band bottom. (0/−1) lies 1.55 eV above the valence-band top and 1.81 eV below the conduction-band bottom.", "Counting from the valence-band top, the study from r²SCAN's energies, in the same gap, has (+2/+1) at 0.43 eV; (+1/0) unsettled at 0.78 eV; (0/−1) at 1.93 eV. That study's energy at a charge of 0 isn't plain r²SCAN's, whose self-interaction tends to spread a carrier. The trapped hole's energy is taken from its orbital, as calculated in the same structure without that carrier. Not all of that study's levels are settled.", "At a charge of −1, it has 6 O at 1.82 Å, where Sb had 6 O at 2.00 Å. At a charge of 0, with one unpaired electron and 86% of the atoms' spin on two O, it has 6 O at 1.77 to 1.83 Å, where Sb had 6 O at 2.00 Å. At a charge of +1, with two unpaired electrons and 79% of the atoms' spin on four O, it has 6 O at 1.78 Å, where Sb had 6 O at 2.00 Å. At a charge of +2, with one unpaired electron and 96% of the atoms' spin on six O, it has 6 O at 1.77 Å, where Sb had 6 O at 2.00 Å.", "At a charge of +1, HSE06 leaves a force of 1.4 eV/Å, net of any in the perfect cell, on an atom, so that state might gain up to some tenths of an eV by relaxing. With self-interaction taken out, the study in r²SCAN traps a hole 1.93 eV from the valence-band top, at a charge of 0. Methods can differ by half an eV or more on such a carrier, even on one structure."]}, "run_times": {"this_property": ["Our DFT code, r²SCAN single point (18 atoms, 48 k-points): 9 s on 4 vCPUs (AMD EPYC).", "Our DFT code, HSE06 single point with band energies (18 atoms, 48 k-points, bands at 1 k-point): 61 s on 16 vCPUs (AMD EPYC).", "Our DFT code, r²SCAN single point with band energies (18 atoms, 75 k-points, bands at 4 k-points): 12 s on 4 vCPUs (AMD EPYC).", "Our DFT code, r²SCAN DFPT Γ-point phonons, permittivity and Born charges with their ground state (18 atoms, 75 k-points, further k-points of its own for the field's response): 55 s on 16 vCPUs (AMD EPYC).", "pydefect, finite-size charge corrections, 28 runs: 2 to 3 s each on 4 vCPUs, summing to 62 s.", "Its runs, timed or not, include those on the perfect crystal, and the semilocal search for the defect's structures."]}}